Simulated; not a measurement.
{"material": "amorphous Mg₀.₆Y₀.₄O₁.₀₃N₀.₁₁ on GaN", "family": "amorphous insulators on GaN and silicon carbide", "design": {"channel": "GaN", "host": "Mg", "guest": "Y", "share": 0.4, "nitrogen": 0.1}, "what": "one periodic stack of amorphous Mg₀.₆Y₀.₄O₁.₀₃N₀.₁₁ and GaN(0001), with two interfaces", "formula": "Ga120Mg34Y23H18N127O67", "method": "Quenched from the melt with the learned potential PET-MAD, and partly relaxed in r²SCAN with the channel's inner planes held. The barriers use this stack's line-up, HSE06 edges for the channel, and dielectric-dependent PBE0 edges for the vibrating glass. The channel is two mirrored halves, whose backs are capped with hydrogen and face each other across a gap.", "check_against_measurements": {"summary": "Barriers for holes were compared with 18 photoemission values from three groups, mostly of simple oxides on GaN. A change of insulator within one group's values was 0.63 eV off, against 1.03 eV for predicting no change, but among the metal oxides alone it was hardly better than predicting no change. Barriers for electrons failed the same check (1.6 eV off, no better than no change), and oxynitrides, the interface's own dipole and the other properties are unchecked.", "properties": {"barrier for holes": {"bar": "missed, with an error in a change of 0.63 eV, where 0.5 was allowed and predicting no change gives 1.03", "least_change_taken_as_resolved": "0.65 eV"}}, "failed": {"barrier for electrons": "an error in a change of 1.63 eV, against a bar of 0.50 and 1.60 for predicting no change"}}, "known_limit": "Against 12 measured cases on GaN and SiC, ten of this method's conduction edges were within about 0.8 eV, as often high as low. MgO's was about 3 eV too low, and that of an oxide of Al and Ti 1.5 eV too high. So a change in the barrier for electrons between insulators was no better than predicting none.", "caveats": ["By our own rule, a cell is partly crystallised if its cations' strongest Bragg peak is over half a perfect crystal's. Glassy ones have 0.15 to 0.4 of it, and some lie between.", "The hybrid's gaps of these glasses can miss those of real films by about 2 eV either way. Silica's is 9.9 eV against a measured 8.9 (Afanas'ev and Stesmans, 2000), and MgO's barriers on GaN are 2.3 eV for holes and 0.1 for electrons, against a measured 1.2 and 2.8 (Supardan and colleagues, 2019)."], "why_null": "On GaN, this method put the conduction edge about 3 eV too low for MgO, and 1.5 eV too high for an oxide of Al and Ti, so it gives no barrier for electrons for insulators like those.", "against_photoemission": "This very pair wasn't compared. In the check's MgO on GaN, the insulator's conduction edge over the channel's valence edge is 2.91 eV below one group's measured value, and the barrier for holes is 1.12 eV above one group's measured value. Nitrogen moves the valence edge, and this design may miss by another amount.", "quench_ps": 13.8, "partly_crystallised": false, "strongest_bragg_peak_of_the_cations": 0.32, "barriers_ev": {"electrons": null, "holes": 0.188}, "r2scan_gap_at_one_k_point_ev": 1.242, "largest_force_left_ev_angstrom": 0.068, "structure_from_learned_potential": {"lattice_angstrom": [[9.567, 5.524, 0.0], [-9.567, 5.524, 0.0], [0.0, 0.0, 47.314]], "sites_fractional": [["Ga", 0.9998, 0.5016, 0.5924], ["Ga", 0.1662, 0.8355, 0.5912], ["Ga", 0.0022, 0.001, 0.593], ["Ga", 0.1659, 0.3329, 0.5943], ["Ga", 0.3352, 0.6748, 0.5924], ["Ga", 0.3375, 0.1731, 0.5913], ["Ga", 0.5056, 0.5048, 0.5926], ["Ga", 0.668, 0.835, 0.5936], ["Ga", 0.5038, 0.0048, 0.5933], ["Ga", 0.6711, 0.3375, 0.5936], ["Ga", 0.8365, 0.6703, 0.5946], ["Ga", 0.8356, 0.169, 0.5934], ["N", 0.1672, 0.6683, 0.5788], ["N", 0.3363, 0.0038, 0.5793], ["N", 0.1678, 0.1694, 0.5794], ["N", 0.3343, 0.503, 0.5811], ["N", 0.5034, 0.838, 0.5795], ["N", 0.505, 0.3386, 0.5792], ["N", 0.6704, 0.6706, 0.5796], ["N", 0.8349, 0.0017, 0.5799], ["N", 0.6697, 0.1702, 0.5797], ["N", 0.8345, 0.5039, 0.5794], ["N", 0.9996, 0.835, 0.579], ["N", 0.0023, 0.3349, 0.5797], ["Ga", 0.1665, 0.6665, 0.5378], ["Ga", 0.334, 0.0004, 0.538], ["Ga", 0.1664, 0.1669, 0.5381], ["Ga", 0.3332, 0.5, 0.5387], ["Ga", 0.5008, 0.8342, 0.5382], ["Ga", 0.5013, 0.3343, 0.5379], ["Ga", 0.6678, 0.6675, 0.5383], ["Ga", 0.8334, 0.0002, 0.5385], ["Ga", 0.6672, 0.1673, 0.5383], ["Ga", 0.8333, 0.5007, 0.5383], ["Ga", 0.9992, 0.8331, 0.538], ["Ga", 0.0003, 0.3333, 0.5383], ["N", 0.0, 0.5, 0.5246], ["N", 0.1667, 0.8333, 0.5246], ["N", 0.0, 0.0, 0.5246], ["N", 0.1667, 0.3333, 0.5246], ["N", 0.3333, 0.6667, 0.5246], ["N", 0.3333, 0.1667, 0.5246], ["N", 0.5, 0.5, 0.5246], ["N", 0.6667, 0.8333, 0.5246], ["N", 0.5, 0.0, 0.5246], ["N", 0.6667, 0.3333, 0.5246], ["N", 0.8333, 0.6667, 0.5246], ["N", 0.8333, 0.1667, 0.5246], ["Ga", 0.0, 0.5, 0.4832], ["Ga", 0.1667, 0.8333, 0.4832], ["Ga", 0.0, 0.0, 0.4832], ["Ga", 0.1667, 0.3333, 0.4832], ["Ga", 0.3333, 0.6667, 0.4832], ["Ga", 0.3333, 0.1667, 0.4832], ["Ga", 0.5, 0.5, 0.4832], ["Ga", 0.6667, 0.8333, 0.4832], ["Ga", 0.5, 0.0, 0.4832], ["Ga", 0.6667, 0.3333, 0.4832], ["Ga", 0.8333, 0.6667, 0.4832], ["Ga", 0.8333, 0.1667, 0.4832], ["N", 0.1667, 0.6667, 0.4697], ["N", 0.3333, 1.0, 0.4697], ["N", 0.1667, 0.1667, 0.4697], ["N", 0.3333, 0.5, 0.4697], ["N", 0.5, 0.8333, 0.4697], ["N", 0.5, 0.3333, 0.4697], ["N", 0.6667, 0.6667, 0.4697], ["N", 0.8333, 1.0, 0.4697], ["N", 0.6667, 0.1667, 0.4697], ["N", 0.8333, 0.5, 0.4697], ["N", 0.0, 0.8333, 0.4697], ["N", 1.0, 0.3333, 0.4697], ["Ga", 0.1667, 0.6667, 0.4283], ["Ga", 0.3333, 1.0, 0.4283], ["Ga", 0.1667, 0.1667, 0.4283], ["Ga", 0.3333, 0.5, 0.4283], ["Ga", 0.5, 0.8333, 0.4283], ["Ga", 0.5, 0.3333, 0.4283], ["Ga", 0.6667, 0.6667, 0.4283], ["Ga", 0.8333, 1.0, 0.4283], ["Ga", 0.6667, 0.1667, 0.4283], ["Ga", 0.8333, 0.5, 0.4283], ["Ga", 0.0, 0.8333, 0.4283], ["Ga", 1.0, 0.3333, 0.4283], ["N", 0.0, 0.5, 0.4148], ["N", 0.1667, 0.8333, 0.4148], ["N", 0.0, 0.0, 0.4148], ["N", 0.1667, 0.3333, 0.4148], ["N", 0.3333, 0.6667, 0.4148], ["N", 0.3333, 0.1667, 0.4148], ["N", 0.5, 0.5, 0.4148], ["N", 0.6667, 0.8333, 0.4148], ["N", 0.5, 0.0, 0.4148], ["N", 0.6667, 0.3333, 0.4148], ["N", 0.8333, 0.6667, 0.4148], ["N", 0.8333, 0.1667, 0.4148], ["Ga", 0.0, 0.5, 0.3734], ["Ga", 0.1667, 0.8333, 0.3734], ["Ga", 0.0, 0.0, 0.3734], ["Ga", 0.1667, 0.3333, 0.3734], ["Ga", 0.3333, 0.6667, 0.3734], ["Ga", 0.3333, 0.1667, 0.3734], ["Ga", 0.5, 0.5, 0.3734], ["Ga", 0.6667, 0.8333, 0.3734], ["Ga", 0.5, 0.0, 0.3734], ["Ga", 0.6667, 0.3333, 0.3734], ["Ga", 0.8333, 0.6667, 0.3734], ["Ga", 0.8333, 0.1667, 0.3734], ["N", 0.1667, 0.6667, 0.3599], ["N", 0.3333, 1.0, 0.3599], ["N", 0.1667, 0.1667, 0.3599], ["N", 0.3333, 0.5, 0.3599], ["N", 0.5, 0.8333, 0.3599], ["N", 0.5, 0.3333, 0.3599], ["N", 0.6667, 0.6667, 0.3599], ["N", 0.8333, 1.0, 0.3599], ["N", 0.6667, 0.1667, 0.3599], ["N", 0.8333, 0.5, 0.3599], ["N", 0.0, 0.8333, 0.3599], ["N", 1.0, 0.3333, 0.3599], ["H", 0.3333, 1.0, 0.3384], ["H", 0.1667, 0.1667, 0.3384], ["H", 0.3333, 0.5, 0.3384], ["H", 0.5, 0.8333, 0.3384], ["H", 0.6667, 0.6667, 0.3384], ["H", 0.6667, 0.1667, 0.3384], ["H", 0.8333, 0.5, 0.3384], ["H", 0.0, 0.8333, 0.3384], ["H", 1.0, 0.3333, 0.3384], ["Ga", 0.9946, 0.4961, 0.9993], ["Ga", 0.1758, 0.8318, 0.0], ["Ga", 0.0014, 0.0139, 0.0005], ["Ga", 0.1465, 0.3105, 0.0004], ["Ga", 0.3249, 0.6566, 0.0007], ["Ga", 0.3297, 0.1647, 0.0], ["Ga", 0.4966, 0.4943, 0.0061], ["Ga", 0.6643, 0.8306, 0.9985], ["Ga", 0.5043, 0.004, 0.0018], ["Ga", 0.6682, 0.3313, 0.9977], ["Ga", 0.8401, 0.6701, 0.9951], ["Ga", 0.8508, 0.166, 0.0014], ["N", 0.1614, 0.6602, 0.0143], ["N", 0.3362, 0.0022, 0.0142], ["N", 0.1706, 0.1645, 0.0165], ["N", 0.3238, 0.4858, 0.0126], ["N", 0.4968, 0.8276, 0.0127], ["N", 0.501, 0.3294, 0.0133], ["N", 0.6669, 0.664, 0.0109], ["N", 0.8249, 0.989, 0.0151], ["N", 0.6785, 0.1695, 0.0128], ["N", 0.8305, 0.5028, 0.0119], ["N", 0.004, 0.8396, 0.0105], ["N", 0.001, 0.338, 0.0155], ["Ga", 0.1653, 0.6655, 0.055], ["Ga", 0.3331, 0.0001, 0.0551], ["Ga", 0.1675, 0.1664, 0.0562], ["Ga", 0.3303, 0.4978, 0.0552], ["Ga", 0.5001, 0.8329, 0.0544], ["Ga", 0.5002, 0.3308, 0.0552], ["Ga", 0.6693, 0.6685, 0.0545], ["Ga", 0.8322, 0.9987, 0.0557], ["Ga", 0.6691, 0.1678, 0.0545], ["Ga", 0.833, 0.5007, 0.0537], ["Ga", 0.0008, 0.8345, 0.0534], ["Ga", 0.0002, 0.3346, 0.0559], ["N", 0.0, 0.5, 0.0684], ["N", 0.1667, 0.8333, 0.0684], ["N", 0.0, 0.0, 0.0684], ["N", 0.1667, 0.3333, 0.0684], ["N", 0.3333, 0.6667, 0.0684], ["N", 0.3333, 0.1667, 0.0684], ["N", 0.5, 0.5, 0.0684], ["N", 0.6667, 0.8333, 0.0684], ["N", 0.5, 0.0, 0.0684], ["N", 0.6667, 0.3333, 0.0684], ["N", 0.8333, 0.6667, 0.0684], ["N", 0.8333, 0.1667, 0.0684], ["Ga", 0.0, 0.5, 0.1098], ["Ga", 0.1667, 0.8333, 0.1098], ["Ga", 0.0, 0.0, 0.1098], ["Ga", 0.1667, 0.3333, 0.1098], ["Ga", 0.3333, 0.6667, 0.1098], ["Ga", 0.3333, 0.1667, 0.1098], ["Ga", 0.5, 0.5, 0.1098], ["Ga", 0.6667, 0.8333, 0.1098], ["Ga", 0.5, 0.0, 0.1098], ["Ga", 0.6667, 0.3333, 0.1098], ["Ga", 0.8333, 0.6667, 0.1098], ["Ga", 0.8333, 0.1667, 0.1098], ["N", 0.1667, 0.6667, 0.1233], ["N", 0.3333, 1.0, 0.1233], ["N", 0.1667, 0.1667, 0.1233], ["N", 0.3333, 0.5, 0.1233], ["N", 0.5, 0.8333, 0.1233], ["N", 0.5, 0.3333, 0.1233], ["N", 0.6667, 0.6667, 0.1233], ["N", 0.8333, 1.0, 0.1233], ["N", 0.6667, 0.1667, 0.1233], ["N", 0.8333, 0.5, 0.1233], ["N", 0.0, 0.8333, 0.1233], ["N", 1.0, 0.3333, 0.1233], ["Ga", 0.1667, 0.6667, 0.1647], ["Ga", 0.3333, 1.0, 0.1647], ["Ga", 0.1667, 0.1667, 0.1647], ["Ga", 0.3333, 0.5, 0.1647], ["Ga", 0.5, 0.8333, 0.1647], ["Ga", 0.5, 0.3333, 0.1647], ["Ga", 0.6667, 0.6667, 0.1647], ["Ga", 0.8333, 1.0, 0.1647], ["Ga", 0.6667, 0.1667, 0.1647], ["Ga", 0.8333, 0.5, 0.1647], ["Ga", 0.0, 0.8333, 0.1647], ["Ga", 1.0, 0.3333, 0.1647], ["N", 0.0, 0.5, 0.1782], ["N", 0.1667, 0.8333, 0.1782], ["N", 0.0, 0.0, 0.1782], ["N", 0.1667, 0.3333, 0.1782], ["N", 0.3333, 0.6667, 0.1782], ["N", 0.3333, 0.1667, 0.1782], ["N", 0.5, 0.5, 0.1782], ["N", 0.6667, 0.8333, 0.1782], ["N", 0.5, 0.0, 0.1782], ["N", 0.6667, 0.3333, 0.1782], ["N", 0.8333, 0.6667, 0.1782], ["N", 0.8333, 0.1667, 0.1782], ["Ga", 0.0, 0.5, 0.2196], ["Ga", 0.1667, 0.8333, 0.2196], ["Ga", 0.0, 0.0, 0.2196], ["Ga", 0.1667, 0.3333, 0.2196], ["Ga", 0.3333, 0.6667, 0.2196], ["Ga", 0.3333, 0.1667, 0.2196], ["Ga", 0.5, 0.5, 0.2196], ["Ga", 0.6667, 0.8333, 0.2196], ["Ga", 0.5, 0.0, 0.2196], ["Ga", 0.6667, 0.3333, 0.2196], ["Ga", 0.8333, 0.6667, 0.2196], ["Ga", 0.8333, 0.1667, 0.2196], ["N", 0.1667, 0.6667, 0.2331], ["N", 0.3333, 1.0, 0.2331], ["N", 0.1667, 0.1667, 0.2331], ["N", 0.3333, 0.5, 0.2331], ["N", 0.5, 0.8333, 0.2331], ["N", 0.5, 0.3333, 0.2331], ["N", 0.6667, 0.6667, 0.2331], ["N", 0.8333, 1.0, 0.2331], ["N", 0.6667, 0.1667, 0.2331], ["N", 0.8333, 0.5, 0.2331], ["N", 0.0, 0.8333, 0.2331], ["N", 1.0, 0.3333, 0.2331], ["H", 0.3333, 1.0, 0.2547], ["H", 0.1667, 0.1667, 0.2547], ["H", 0.3333, 0.5, 0.2547], ["H", 0.5, 0.8333, 0.2547], ["H", 0.6667, 0.6667, 0.2547], ["H", 0.6667, 0.1667, 0.2547], ["H", 0.8333, 0.5, 0.2547], ["H", 0.0, 0.8333, 0.2547], ["H", 1.0, 0.3333, 0.2547], ["Y", 0.8017, 0.3354, 0.9285], ["Y", 0.1586, 0.6476, 0.7092], ["O", 0.8892, 0.7789, 0.7443], ["O", 0.6628, 0.8305, 0.633], ["Y", 0.3426, 0.525, 0.6536], ["O", 0.015, 0.676, 0.6789], ["Mg", 0.7247, 0.6619, 0.7693], ["O", 0.6598, 0.9989, 0.6814], ["O", 0.2483, 0.0464, 0.9104], ["O", 0.6418, 0.3143, 0.9596], ["Mg", 0.2135, 0.6734, 0.7751], ["N", 0.6883, 0.5125, 0.6886], ["O", 0.3432, 0.1807, 0.6305], ["O", 0.8405, 0.6753, 0.6337], ["O", 0.7332, 0.7174, 0.8131], ["O", 0.9711, 0.4579, 0.961], ["O", 0.166, 0.8364, 0.63], ["Y", 0.1472, 0.5685, 0.9317], ["Y", 0.8167, 0.5727, 0.826], ["Mg", 0.8688, 0.6788, 0.7054], ["O", 0.1131, 0.734, 0.9049], ["O", 0.8722, 0.1689, 0.8524], ["O", 0.163, 0.3238, 0.6344], ["Y", 0.3435, 0.0225, 0.7073], ["Mg", 0.5956, 0.4434, 0.8875], ["O", 0.8772, 0.8496, 0.6851], ["O", 0.3256, 0.6389, 0.9627], ["Mg", 0.1987, 0.6101, 0.8342], ["O", 0.758, 0.2713, 0.7365], ["Mg", 0.8431, 0.0296, 0.9447], ["O", 0.4964, 0.6014, 0.8478], ["Mg", 0.4175, 0.9762, 0.8225], ["O", 0.4918, 0.981, 0.9081], ["O", 0.8289, 0.3163, 0.6788], ["Mg", 0.8458, 0.5104, 0.6543], ["Y", 0.8354, 0.9974, 0.6575], ["O", 0.3097, 0.5963, 0.7295], ["O", 0.9989, 0.9372, 0.8456], ["O", 0.6707, 0.3552, 0.8327], ["Y", 0.3184, 0.3894, 0.8274], ["Mg", 0.6803, 0.6736, 0.6545], ["Y", 0.68, 0.0921, 0.7669], ["Y", 0.909, 0.0417, 0.821], ["O", 0.3447, 0.8336, 0.6875], ["Y", 0.4754, 0.8314, 0.9425], ["O", 0.3476, 0.7001, 0.9057], ["Mg", 0.3263, 0.0035, 0.6446], ["O", 0.5022, 0.0111, 0.6328], ["Mg", 0.8684, 0.4354, 0.7625], ["Mg", 0.0705, 0.81, 0.7613], ["Mg", 0.7532, 0.2259, 0.8275], ["O", 0.5371, 0.5423, 0.9142], ["O", 0.5258, 0.1857, 0.6855], ["Mg", 0.2361, 0.1218, 0.8721], ["O", 0.6781, 0.8492, 0.9578], ["O", 0.4067, 0.3527, 0.7878], ["Y", 0.9624, 0.9809, 0.7237], ["N", 0.2851, 0.5593, 0.7979], ["Mg", 0.57, 0.3273, 0.7941], ["O", 0.7331, 0.8683, 0.8833], ["Mg", 0.0358, 0.3129, 0.8797], ["Mg", 0.9889, 0.3443, 0.6531], ["Mg", 0.7012, 0.7183, 0.8563], ["Mg", 0.0188, 0.8413, 0.6553], ["Y", 0.5126, 0.3418, 0.6591], ["O", 0.99, 0.1641, 0.6924], ["O", 0.3016, 0.012, 0.851], ["Mg", 0.1743, 0.1553, 0.6504], ["O", 0.0957, 0.1678, 0.8854], ["Y", 0.5319, 0.8225, 0.7176], ["O", 0.1497, 0.4917, 0.6782], ["Mg", 0.9614, 0.6025, 0.881], ["Mg", 0.6699, 0.1694, 0.654], ["Mg", 0.5398, 0.5481, 0.7079], ["Y", 0.3664, 0.5304, 0.8894], ["Mg", 0.0782, 0.3474, 0.7863], ["O", 0.1935, 0.4519, 0.856], ["N", 0.0021, 0.1583, 0.9726], ["O", 0.6775, 0.3402, 0.6328], ["O", 0.8631, 0.695, 0.9561], ["Y", 0.6856, 0.0411, 0.882], ["O", 0.1905, 0.3982, 0.9187], ["Y", 0.4589, 0.1421, 0.9346], ["O", 0.5202, 0.1285, 0.7912], ["O", 0.3027, 0.1721, 0.9617], ["Y", 0.1768, 0.3578, 0.7095], ["O", 0.0083, 0.0008, 0.6323], ["Mg", 0.9439, 0.9748, 0.8833], ["O", 0.1137, 0.2059, 0.806], ["O", 0.0392, 0.6523, 0.8417], ["Y", 0.5106, 0.7419, 0.8144], ["O", 0.405, 0.313, 0.8643], ["O", 0.3591, 0.3815, 0.6875], ["O", 0.7706, 0.0022, 0.7354], ["O", 0.7449, 0.497, 0.7811], ["O", 0.9493, 0.9535, 0.925], ["O", 0.6075, 0.2783, 0.8995], ["O", 0.9697, 0.4432, 0.8977], ["O", 0.9991, 0.5034, 0.6312], ["Y", 0.154, 0.1937, 0.9312], ["Y", 0.3144, 0.8611, 0.882], ["Mg", 0.8042, 0.1611, 0.7067], ["O", 0.5617, 0.6347, 0.7465], ["Mg", 0.5213, 0.2142, 0.8593], ["N", 0.7856, 0.62, 0.8783], ["O", 0.3798, 0.7931, 0.8423], ["O", 0.6874, 0.962, 0.8034], ["O", 0.2014, 0.0172, 0.6749], ["O", 0.4673, 0.9554, 0.7423], ["Mg", 0.3524, 0.0029, 0.7688], ["Mg", 0.503, 0.8541, 0.6544], ["Mg", 0.154, 0.6723, 0.648], ["O", 0.8381, 0.1704, 0.6326], ["Y", 0.0823, 0.8569, 0.9353], ["O", 0.5147, 0.5131, 0.6322], ["O", 0.5826, 0.0847, 0.8485], ["O", 0.8745, 0.2883, 0.7915], ["N", 0.2004, 0.0286, 0.7449], ["N", 0.223, 0.8479, 0.7946], ["Mg", 0.1253, 0.8663, 0.8301], ["O", 0.2048, 0.8143, 0.9625], ["O", 0.1733, 0.3198, 0.7532], ["Y", 0.7387, 0.7149, 0.9215], ["O", 0.5272, 0.6862, 0.681], ["Mg", 0.2284, 0.1945, 0.7716], ["N", 0.0451, 0.6128, 0.7494], ["Mg", 0.365, 0.5099, 0.762], ["Mg", 0.7016, 0.3418, 0.7043], ["O", 0.5064, 0.0153, 0.9636], ["O", 0.3351, 0.694, 0.6321], ["O", 0.8058, 0.1456, 0.92]]}, "structure_after_r2scan": {"lattice_angstrom": [[9.567, 5.524, 0.0], [-9.567, 5.524, 0.0], [0.0, 0.0, 47.314]], "sites_fractional": [["Ga", 0.9986, 0.5004, 0.5924], ["Ga", 0.1647, 0.8335, 0.5914], ["Ga", 0.0006, 0.9992, 0.5928], ["Ga", 0.1644, 0.3309, 0.5942], ["Ga", 0.3338, 0.6732, 0.5923], ["Ga", 0.3358, 0.1707, 0.5914], ["Ga", 0.5042, 0.5033, 0.5927], ["Ga", 0.6667, 0.8333, 0.5933], ["Ga", 0.5021, 0.003, 0.5931], ["Ga", 0.6696, 0.3357, 0.5936], ["Ga", 0.8348, 0.6684, 0.5945], ["Ga", 0.8341, 0.1677, 0.5933], ["N", 0.1661, 0.667, 0.5787], ["N", 0.3347, 0.0018, 0.5792], ["N", 0.1667, 0.1678, 0.5794], ["N", 0.333, 0.5016, 0.581], ["N", 0.5021, 0.8365, 0.5794], ["N", 0.5034, 0.3369, 0.5792], ["N", 0.6691, 0.669, 0.5795], ["N", 0.8338, 0.0005, 0.5798], ["N", 0.6683, 0.1688, 0.5796], ["N", 0.8333, 0.5023, 0.5794], ["N", 0.9985, 0.8335, 0.5789], ["N", 0.0011, 0.3339, 0.5797], ["Ga", 0.1664, 0.6664, 0.5379], ["Ga", 0.3338, 0.0002, 0.5381], ["Ga", 0.1663, 0.1669, 0.5382], ["Ga", 0.333, 0.4999, 0.5388], ["Ga", 0.5007, 0.8341, 0.5382], ["Ga", 0.5012, 0.3342, 0.5381], ["Ga", 0.6677, 0.6673, 0.5384], ["Ga", 0.8333, 0.0001, 0.5385], ["Ga", 0.667, 0.1672, 0.5384], ["Ga", 0.8331, 0.5006, 0.5384], ["Ga", 0.9991, 0.833, 0.5381], ["Ga", 0.0003, 0.3333, 0.5384], ["N", 0.0, 0.5, 0.5246], ["N", 0.1667, 0.8333, 0.5246], ["N", 0.0, 0.0, 0.5246], ["N", 0.1667, 0.3333, 0.5246], ["N", 0.3333, 0.6667, 0.5246], ["N", 0.3333, 0.1667, 0.5246], ["N", 0.5, 0.5, 0.5246], ["N", 0.6667, 0.8333, 0.5246], ["N", 0.5, 0.0, 0.5246], ["N", 0.6667, 0.3333, 0.5246], ["N", 0.8333, 0.6667, 0.5246], ["N", 0.8333, 0.1667, 0.5246], ["Ga", 0.0, 0.5, 0.4832], ["Ga", 0.1667, 0.8333, 0.4832], ["Ga", 0.0, 0.0, 0.4832], ["Ga", 0.1667, 0.3333, 0.4832], ["Ga", 0.3333, 0.6667, 0.4832], ["Ga", 0.3333, 0.1667, 0.4832], ["Ga", 0.5, 0.5, 0.4832], ["Ga", 0.6667, 0.8333, 0.4832], ["Ga", 0.5, 0.0, 0.4832], ["Ga", 0.6667, 0.3333, 0.4832], ["Ga", 0.8333, 0.6667, 0.4832], ["Ga", 0.8333, 0.1667, 0.4832], ["N", 0.1667, 0.6667, 0.4697], ["N", 0.3333, 1.0, 0.4697], ["N", 0.1667, 0.1667, 0.4697], ["N", 0.3333, 0.5, 0.4697], ["N", 0.5, 0.8333, 0.4697], ["N", 0.5, 0.3333, 0.4697], ["N", 0.6667, 0.6667, 0.4697], ["N", 0.8333, 1.0, 0.4697], ["N", 0.6667, 0.1667, 0.4697], ["N", 0.8333, 0.5, 0.4697], ["N", 0.0, 0.8333, 0.4697], ["N", 1.0, 0.3333, 0.4697], ["Ga", 0.1667, 0.6667, 0.4283], ["Ga", 0.3333, 1.0, 0.4283], ["Ga", 0.1667, 0.1667, 0.4283], ["Ga", 0.3333, 0.5, 0.4283], ["Ga", 0.5, 0.8333, 0.4283], ["Ga", 0.5, 0.3333, 0.4283], ["Ga", 0.6667, 0.6667, 0.4283], ["Ga", 0.8333, 1.0, 0.4283], ["Ga", 0.6667, 0.1667, 0.4283], ["Ga", 0.8333, 0.5, 0.4283], ["Ga", 0.0, 0.8333, 0.4283], ["Ga", 1.0, 0.3333, 0.4283], ["N", 0.0, 0.5, 0.4148], ["N", 0.1667, 0.8333, 0.4148], ["N", 0.0, 0.0, 0.4148], ["N", 0.1667, 0.3333, 0.4148], ["N", 0.3333, 0.6667, 0.4148], ["N", 0.3333, 0.1667, 0.4148], ["N", 0.5, 0.5, 0.4148], ["N", 0.6667, 0.8333, 0.4148], ["N", 0.5, 0.0, 0.4148], ["N", 0.6667, 0.3333, 0.4148], ["N", 0.8333, 0.6667, 0.4148], ["N", 0.8333, 0.1667, 0.4148], ["Ga", 0.0, 0.5, 0.3734], ["Ga", 0.1667, 0.8333, 0.3734], ["Ga", 0.0, 0.0, 0.3734], ["Ga", 0.1667, 0.3333, 0.3734], ["Ga", 0.3333, 0.6667, 0.3734], ["Ga", 0.3333, 0.1667, 0.3734], ["Ga", 0.5, 0.5, 0.3734], ["Ga", 0.6667, 0.8333, 0.3734], ["Ga", 0.5, 0.0, 0.3734], ["Ga", 0.6667, 0.3333, 0.3734], ["Ga", 0.8333, 0.6667, 0.3734], ["Ga", 0.8333, 0.1667, 0.3734], ["N", 0.1667, 0.6667, 0.3599], ["N", 0.3333, 1.0, 0.3599], ["N", 0.1667, 0.1667, 0.3599], ["N", 0.3333, 0.5, 0.3599], ["N", 0.5, 0.8333, 0.3599], ["N", 0.5, 0.3333, 0.3599], ["N", 0.6667, 0.6667, 0.3599], ["N", 0.8333, 1.0, 0.3599], ["N", 0.6667, 0.1667, 0.3599], ["N", 0.8333, 0.5, 0.3599], ["N", 0.0, 0.8333, 0.3599], ["N", 1.0, 0.3333, 0.3599], ["H", 0.3333, 1.0, 0.3384], ["H", 0.1667, 0.1667, 0.3384], ["H", 0.3333, 0.5, 0.3384], ["H", 0.5, 0.8333, 0.3384], ["H", 0.6667, 0.6667, 0.3384], ["H", 0.6667, 0.1667, 0.3384], ["H", 0.8333, 0.5, 0.3384], ["H", 0.0, 0.8333, 0.3384], ["H", 1.0, 0.3333, 0.3384], ["Ga", 0.9941, 0.4962, 0.999], ["Ga", 0.1743, 0.8324, 0.9996], ["Ga", 0.0005, 0.0145, 0.0004], ["Ga", 0.146, 0.3106, 0.9999], ["Ga", 0.324, 0.6571, 0.0004], ["Ga", 0.3285, 0.1653, 0.9999], ["Ga", 0.4964, 0.4943, 0.0058], ["Ga", 0.6635, 0.8308, 0.9985], ["Ga", 0.5033, 0.0039, 0.0016], ["Ga", 0.6674, 0.3316, 0.9977], ["Ga", 0.8391, 0.6704, 0.9951], ["Ga", 0.85, 0.1662, 0.001], ["N", 0.1609, 0.6609, 0.0141], ["N", 0.3355, 0.0027, 0.0141], ["N", 0.1694, 0.165, 0.0164], ["N", 0.324, 0.4868, 0.0124], ["N", 0.4961, 0.8277, 0.0128], ["N", 0.5003, 0.3295, 0.0135], ["N", 0.6666, 0.6645, 0.0111], ["N", 0.8246, 0.9899, 0.0151], ["N", 0.6779, 0.1695, 0.0127], ["N", 0.8303, 0.5031, 0.012], ["N", 0.0032, 0.8401, 0.0106], ["N", 0.0005, 0.3376, 0.0154], ["Ga", 0.1651, 0.6656, 0.0548], ["Ga", 0.333, 0.0003, 0.0549], ["Ga", 0.1673, 0.1666, 0.0561], ["Ga", 0.3301, 0.4977, 0.0549], ["Ga", 0.5, 0.8328, 0.0543], ["Ga", 0.5001, 0.3308, 0.0551], ["Ga", 0.6693, 0.6685, 0.0543], ["Ga", 0.8321, 0.9988, 0.0555], ["Ga", 0.6692, 0.1678, 0.0542], ["Ga", 0.833, 0.5008, 0.0535], ["Ga", 0.0007, 0.8347, 0.0532], ["Ga", 0.0002, 0.3346, 0.0557], ["N", 0.0, 0.5, 0.0684], ["N", 0.1667, 0.8333, 0.0684], ["N", 0.0, 0.0, 0.0684], ["N", 0.1667, 0.3333, 0.0684], ["N", 0.3333, 0.6667, 0.0684], ["N", 0.3333, 0.1667, 0.0684], ["N", 0.5, 0.5, 0.0684], ["N", 0.6667, 0.8333, 0.0684], ["N", 0.5, 0.0, 0.0684], ["N", 0.6667, 0.3333, 0.0684], ["N", 0.8333, 0.6667, 0.0684], ["N", 0.8333, 0.1667, 0.0684], ["Ga", 0.0, 0.5, 0.1098], ["Ga", 0.1667, 0.8333, 0.1098], ["Ga", 0.0, 0.0, 0.1098], ["Ga", 0.1667, 0.3333, 0.1098], ["Ga", 0.3333, 0.6667, 0.1098], ["Ga", 0.3333, 0.1667, 0.1098], ["Ga", 0.5, 0.5, 0.1098], ["Ga", 0.6667, 0.8333, 0.1098], ["Ga", 0.5, 0.0, 0.1098], ["Ga", 0.6667, 0.3333, 0.1098], ["Ga", 0.8333, 0.6667, 0.1098], ["Ga", 0.8333, 0.1667, 0.1098], ["N", 0.1667, 0.6667, 0.1233], ["N", 0.3333, 1.0, 0.1233], ["N", 0.1667, 0.1667, 0.1233], ["N", 0.3333, 0.5, 0.1233], ["N", 0.5, 0.8333, 0.1233], ["N", 0.5, 0.3333, 0.1233], ["N", 0.6667, 0.6667, 0.1233], ["N", 0.8333, 1.0, 0.1233], ["N", 0.6667, 0.1667, 0.1233], ["N", 0.8333, 0.5, 0.1233], ["N", 0.0, 0.8333, 0.1233], ["N", 1.0, 0.3333, 0.1233], ["Ga", 0.1667, 0.6667, 0.1647], ["Ga", 0.3333, 1.0, 0.1647], ["Ga", 0.1667, 0.1667, 0.1647], ["Ga", 0.3333, 0.5, 0.1647], ["Ga", 0.5, 0.8333, 0.1647], ["Ga", 0.5, 0.3333, 0.1647], ["Ga", 0.6667, 0.6667, 0.1647], ["Ga", 0.8333, 1.0, 0.1647], ["Ga", 0.6667, 0.1667, 0.1647], ["Ga", 0.8333, 0.5, 0.1647], ["Ga", 0.0, 0.8333, 0.1647], ["Ga", 1.0, 0.3333, 0.1647], ["N", 0.0, 0.5, 0.1782], ["N", 0.1667, 0.8333, 0.1782], ["N", 0.0, 0.0, 0.1782], ["N", 0.1667, 0.3333, 0.1782], ["N", 0.3333, 0.6667, 0.1782], ["N", 0.3333, 0.1667, 0.1782], ["N", 0.5, 0.5, 0.1782], ["N", 0.6667, 0.8333, 0.1782], ["N", 0.5, 0.0, 0.1782], ["N", 0.6667, 0.3333, 0.1782], ["N", 0.8333, 0.6667, 0.1782], ["N", 0.8333, 0.1667, 0.1782], ["Ga", 0.0, 0.5, 0.2196], ["Ga", 0.1667, 0.8333, 0.2196], ["Ga", 0.0, 0.0, 0.2196], ["Ga", 0.1667, 0.3333, 0.2196], ["Ga", 0.3333, 0.6667, 0.2196], ["Ga", 0.3333, 0.1667, 0.2196], ["Ga", 0.5, 0.5, 0.2196], ["Ga", 0.6667, 0.8333, 0.2196], ["Ga", 0.5, 0.0, 0.2196], ["Ga", 0.6667, 0.3333, 0.2196], ["Ga", 0.8333, 0.6667, 0.2196], ["Ga", 0.8333, 0.1667, 0.2196], ["N", 0.1667, 0.6667, 0.2331], ["N", 0.3333, 1.0, 0.2331], ["N", 0.1667, 0.1667, 0.2331], ["N", 0.3333, 0.5, 0.2331], ["N", 0.5, 0.8333, 0.2331], ["N", 0.5, 0.3333, 0.2331], ["N", 0.6667, 0.6667, 0.2331], ["N", 0.8333, 1.0, 0.2331], ["N", 0.6667, 0.1667, 0.2331], ["N", 0.8333, 0.5, 0.2331], ["N", 0.0, 0.8333, 0.2331], ["N", 1.0, 0.3333, 0.2331], ["H", 0.3333, 1.0, 0.2547], ["H", 0.1667, 0.1667, 0.2547], ["H", 0.3333, 0.5, 0.2547], ["H", 0.5, 0.8333, 0.2547], ["H", 0.6667, 0.6667, 0.2547], ["H", 0.6667, 0.1667, 0.2547], ["H", 0.8333, 0.5, 0.2547], ["H", 0.0, 0.8333, 0.2547], ["H", 1.0, 0.3333, 0.2547], ["Y", 0.7984, 0.3351, 0.9285], ["Y", 0.1544, 0.6431, 0.7094], ["O", 0.8843, 0.7733, 0.7436], ["O", 0.6612, 0.8288, 0.6326], ["Y", 0.3395, 0.5224, 0.6536], ["O", 0.0102, 0.6721, 0.6793], ["Mg", 0.7175, 0.6553, 0.7685], ["O", 0.6562, 0.9966, 0.6809], ["O", 0.2455, 0.0485, 0.9109], ["O", 0.6392, 0.3137, 0.9599], ["Mg", 0.2099, 0.6762, 0.776], ["N", 0.6837, 0.5086, 0.688], ["O", 0.3394, 0.1751, 0.6305], ["O", 0.8377, 0.6722, 0.6334], ["O", 0.7159, 0.7032, 0.8118], ["O", 0.9694, 0.4574, 0.961], ["O", 0.1635, 0.8334, 0.6301], ["Y", 0.1432, 0.5676, 0.9309], ["Y", 0.8094, 0.5688, 0.8252], ["Mg", 0.8621, 0.6745, 0.7049], ["O", 0.1078, 0.7324, 0.9043], ["O", 0.8624, 0.1676, 0.8529], ["O", 0.1609, 0.3207, 0.6341], ["Y", 0.3368, 0.0179, 0.7072], ["Mg", 0.5911, 0.4445, 0.8884], ["O", 0.8704, 0.8442, 0.6843], ["O", 0.3215, 0.6401, 0.9624], ["Mg", 0.1931, 0.6078, 0.8342], ["O", 0.7518, 0.2664, 0.7363], ["Mg", 0.8397, 0.0281, 0.9445], ["O", 0.494, 0.6024, 0.8485], ["Mg", 0.4039, 0.9723, 0.8226], ["O", 0.4844, 0.9801, 0.9083], ["O", 0.8246, 0.3132, 0.6787], ["Mg", 0.843, 0.5073, 0.6544], ["Y", 0.8324, 0.9952, 0.6573], ["O", 0.3094, 0.593, 0.7277], ["O", 0.9696, 0.9224, 0.8438], ["O", 0.6667, 0.3508, 0.832], ["Y", 0.3171, 0.3898, 0.8273], ["Mg", 0.6788, 0.6723, 0.6547], ["Y", 0.6731, 0.0865, 0.7662], ["Y", 0.9047, 0.0518, 0.8204], ["O", 0.336, 0.8296, 0.6862], ["Y", 0.473, 0.8305, 0.9419], ["O", 0.3428, 0.6994, 0.9053], ["Mg", 0.3238, 0.9986, 0.6453], ["O", 0.4993, 0.0079, 0.6324], ["Mg", 0.8639, 0.4304, 0.7623], ["Mg", 0.064, 0.805, 0.7612], ["Mg", 0.7372, 0.2127, 0.8264], ["O", 0.5309, 0.5422, 0.915], ["O", 0.5191, 0.1811, 0.6853], ["Mg", 0.2386, 0.1259, 0.8731], ["O", 0.6753, 0.8492, 0.9581], ["O", 0.4025, 0.3492, 0.7879], ["Y", 0.9575, 0.9764, 0.723], ["N", 0.2834, 0.5606, 0.7976], ["Mg", 0.565, 0.3236, 0.7937], ["O", 0.7244, 0.8663, 0.8839], ["Mg", 0.0317, 0.3131, 0.8791], ["Mg", 0.9854, 0.3423, 0.653], ["Mg", 0.7039, 0.7222, 0.8556], ["Mg", 0.0146, 0.8372, 0.6551], ["Y", 0.5086, 0.3388, 0.6588], ["O", 0.9851, 0.1592, 0.6921], ["O", 0.2837, 0.0042, 0.8509], ["Mg", 0.1706, 0.1508, 0.6502], ["O", 0.0917, 0.1657, 0.8844], ["Y", 0.5259, 0.816, 0.7174], ["O", 0.1458, 0.488, 0.678], ["Mg", 0.9551, 0.6002, 0.8805], ["Mg", 0.6662, 0.1654, 0.6539], ["Mg", 0.5348, 0.5441, 0.7072], ["Y", 0.3627, 0.5304, 0.889], ["Mg", 0.0774, 0.3512, 0.786], ["O", 0.1896, 0.4505, 0.8556], ["N", 0.0002, 0.1569, 0.9722], ["O", 0.6745, 0.3372, 0.6327], ["O", 0.8594, 0.697, 0.9562], ["Y", 0.6779, 0.0402, 0.8822], ["O", 0.1838, 0.3963, 0.918], ["Y", 0.4552, 0.1407, 0.935], ["O", 0.5157, 0.1248, 0.791], ["O", 0.3012, 0.1752, 0.9618], ["Y", 0.1733, 0.3535, 0.7091], ["O", 0.0049, 0.9977, 0.632], ["Mg", 0.9363, 0.9753, 0.8822], ["O", 0.1122, 0.2098, 0.8059], ["O", 0.0314, 0.6487, 0.8411], ["Y", 0.5071, 0.7409, 0.8151], ["O", 0.4048, 0.3144, 0.8647], ["O", 0.3561, 0.3792, 0.6871], ["O", 0.7659, 0.9977, 0.7351], ["O", 0.7402, 0.4918, 0.7803], ["O", 0.9451, 0.9536, 0.924], ["O", 0.604, 0.2783, 0.8999], ["O", 0.964, 0.4417, 0.8976], ["O", 0.9984, 0.5028, 0.6312], ["Y", 0.1503, 0.1929, 0.9307], ["Y", 0.3093, 0.86, 0.8816], ["Mg", 0.7996, 0.157, 0.7065], ["O", 0.5573, 0.632, 0.7454], ["Mg", 0.5233, 0.2197, 0.8597], ["N", 0.7797, 0.6182, 0.8786], ["O", 0.3718, 0.7904, 0.8422], ["O", 0.6821, 0.9646, 0.8041], ["O", 0.1954, 0.0135, 0.675], ["O", 0.4581, 0.9478, 0.7422], ["Mg", 0.3454, 0.001, 0.7687], ["Mg", 0.5011, 0.8508, 0.6541], ["Mg", 0.1532, 0.6713, 0.6489], ["O", 0.8357, 0.1683, 0.6323], ["Y", 0.0771, 0.8559, 0.9344], ["O", 0.5116, 0.5107, 0.6321], ["O", 0.5681, 0.0785, 0.8491], ["O", 0.8692, 0.2779, 0.7912], ["N", 0.1944, 0.0274, 0.7443], ["N", 0.2145, 0.8483, 0.7946], ["Mg", 0.1112, 0.8624, 0.8299], ["O", 0.2002, 0.8171, 0.9621], ["O", 0.1709, 0.3212, 0.7529], ["Y", 0.7344, 0.7149, 0.9211], ["O", 0.5238, 0.684, 0.6805], ["Mg", 0.2233, 0.1941, 0.7715], ["N", 0.0433, 0.6075, 0.7498], ["Mg", 0.3611, 0.5114, 0.7613], ["Mg", 0.696, 0.3377, 0.704], ["O", 0.504, 0.0128, 0.9636], ["O", 0.3326, 0.6911, 0.6318], ["O", 0.7968, 0.142, 0.9205]]}, "definitions": "The barrier for holes is the channel's valence edge less the insulator's, and that for electrons is the insulator's conduction edge less the channel's. By our own rule, the glass's valence edge passes over one filled level for every 20 anions, which in oxides usually puts it 0.2 to 0.7 eV under the highest, and with nitrogen can put it further. Its conduction edge passes over up to as many empty levels that are spread over fewer than ten atoms.", "run_times": ["r²SCAN and HSE06 on the channel's crystal (4 atoms): 11 s on 16 vCPUs (Intel Xeon).", "melt, quench and vibrations of the glass with PET-MAD, 6 runs (118 atoms): 2,287 to 2,419 s each on 4 vCPUs (AMD EPYC).", "r²SCAN relaxation of the glass in the DFT code, 6 runs (118 atoms): 241 to 611 s each on 16 vCPUs (Intel Xeon).", "levels of the glass in the DFT code, once with HSE06 and twice with dielectric-dependent PBE0, 6 runs (118 atoms): 428 to 730 s each on 16 vCPUs (Intel Xeon).", "melt and quench of the insulator on the channel with PET-MAD, 10 runs (299 atoms): 1,150 to 1,683 s each on 16 vCPUs (AMD EPYC).", "r²SCAN relaxation of the stack in the DFT code, 10 runs (389 atoms): 443 to 1,243 s each on 16 vCPUs (Intel Xeon)."]}